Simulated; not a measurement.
{"formula": "Gd3TaO7", "space_group": "P-1", "property": "band gap and magnetic moments under pressure", "method": {"name": "r²SCAN, from cells of slightly less and more volume with the shape and atoms relaxed, at 0 K", "program": "dft", "known_error": "In our tests of r²SCAN on nine mostly stiff crystals without moments, the gap's dE/d ln V was on average 1.0 eV from the measured one and its dE/dP 7 meV per GPa, though a soft crystal's error per GPa can be many times that, and those tests say nothing of a magnet's slopes."}, "notes": ["The slopes leave out spin–orbit coupling, which can change them.", "The remaining notes are on the crystal's structure and ground state.", "In a wide-gap oxide of Ti, V, Nb, Ta, Mo or W, the gap in r²SCAN is typically 0 to 15% below the measured edge of absorption, by our tests.", "r²SCAN can choose the wrong magnetic order, or give one to a crystal that really has none."], "caution": "The crystal's structure or ground state is in some doubt; see the notes after the results.", "structure": {"cell": {"a": 6.418, "b": 6.523, "c": 7.62, "alpha": 73.16, "beta": 89.85, "gamma": 82.59}, "sites": [["Gd", "2i", 0.2613, 0.4649, 0.383], ["Gd", "2i", 0.2613, 0.4596, 0.8894], ["Gd", "2i", 0.4546, 0.9929, 0.7503], ["Ta", "1a", 0, 0, 0], ["Ta", "1b", 0, 0, 0.5], ["O", "2i", 0.0771, 0.6741, 0.1007], ["O", "2i", 0.0791, 0.6794, 0.5577], ["O", "2i", 0.0796, 0.9667, 0.759], ["O", "2i", 0.2879, 0.0685, 0.0159], ["O", "2i", 0.2886, 0.0693, 0.4504], ["O", "2i", 0.4424, 0.3494, 0.6643], ["O", "2i", 0.4575, 0.3625, 0.1588]], "relaxed_in": "r²SCAN", "starting_structure": "a calculated one from the Alexandria database"}, "values": {"gap_slope_with_pressure_meV_per_GPa": -13.3, "gap_slope_with_log_volume_eV": 2.13, "least_direct_gap_slope_with_log_volume_eV": 1.97, "log_moment_slope_with_log_volume": 0.03, "hydrostatic_bulk_modulus_GPa": 161}, "ground_state": {"method": "r²SCAN", "program": "dft", "energy_above_hull_meV_per_atom": 0, "band_gap_eV": 3.84, "band_gap_with_spin_orbit_eV": 3.77, "magnetic_order": "ferrimagnetic", "kind_of_order_is_decided_in_this_method": false}, "notes_on_the_results": {"notes": ["With 2% less and more volume (steps of 0.02 in ln V), and the shape and atoms relaxed, in the same magnetic order, the pressure changes by +3.35 and −3.07 GPa, which is a bulk modulus of 161 GPa. Each 1% of volume changes a by 0.28%, b by 0.40% and c by 0.28%, and the angles too.", "The r²SCAN gap changes by −41 meV when squeezed and by +45 meV when stretched, so dE/d ln V is 2.13 eV and dE/dP is −13.3 meV per GPa.", "The least direct gap changes by −38 meV when squeezed and by +41 meV when stretched, so its dE/d ln V is 1.97 eV and its dE/dP is −12.3 meV per GPa.", "The integral of the spin density's size, which is 1.92 μB per atom, changes by −0.05% when squeezed and by +0.05% when stretched, so d ln m/d ln V is 0.03.", "The remaining notes are on the crystal's structure and ground state.", "The magnetic order is undecided, since the lowest states are too close to rank with confidence. Its opposed Gd moments are equal, as in an antiferromagnet, and it counts as ferrimagnetic only because no symmetry relates their sites.", "The gap depends on the order: in r²SCAN and on the same k-points, another state, with a net moment of 7.0 μB per formula unit, has a gap that is 0.06 eV narrower."]}, "run_times": {"this_property": ["r²SCAN relaxation in a fixed cell, 9 runs (22 atoms, 144 k-points, spin-polarised): from 2.3 min (4 steps) to 4.2 min (5 steps) on 16 vCPUs (AMD EPYC), summing to 28 min.", "r²SCAN single point with band energies, 3 runs (22 atoms, 144 k-points, spin-polarised): from 78 s (bands at 84 k-points) to 1.7 min (bands at 83 k-points) on 16 vCPUs (AMD EPYC), summing to 4.4 min.", "Together these used 8.5 vCPU-hours."]}}